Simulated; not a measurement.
{"material": "amorphous SiO₂/largely crystalline HfO₂ with an oxide layer of 50% Pa and 50% Ta, at 3.6×10¹⁴ cations/cm²", "family": "thinner and thicker dipole layers between amorphous silica and largely crystalline hafnia", "design": {"dopant": "Ta", "codopant": "Pa", "share": 50, "cations": 4}, "added_cations_1e14_per_cm2": {"Pa": 1.81, "Ta": 1.81}, "method": "Learned potentials made this structure. NEP89 quenched the two films, and PET-MAD relaxed them, and then, with every mass set to 25 u, melted the middle of the stack at 5000 K, held it at 3200 K for 4.5 ps, cooled it to 1400 K in 9 ps and then to 100 K, and relaxed it. r²SCAN at 500 eV (PAW, Γ point, dipole correction) then relaxed it for up to 12 steps, towards 0.12 eV/Å. Atoms tagged 0 stayed where the potentials put them, and those tagged 2 moved as one body. The undoped stacks' and crystalline oxides' values were calculated beforehand in the DFT code, with the same PAW files. A threshold shift is the vacuum step of a blank, which is the same stack with a layer of HfO₂, less this stack's. The blank's layer has as many cations as this one. What HSE06 adds to the blank is taken from a blank with eight. No cell was tested for whether bonds still join the silica to the hafnia.", "check_against_measurements": "At this dose the method failed its check. With La, Al and Y, mean shifts from the blank were 0.165 V off, where predicting no shift gives 0.166, though the three came out in the measured order. From the stack with no layer, which wasn't the check's zero, they were 0.05 V off. The measured values were interpolated or scaled from other doses, and the other elements and quantities are unchecked at this one. No measured shift was compared for Pa. Measured with Ta alone, in other stacks: about +0.1 V from a cap of unknown dose (Sato et al., VLSI Symposium 2008).", "limits": "There is no silicon channel, gate metal or fixed charge, and the layer was put at the interface by hand. The potentials have no explicit long-range electrostatics. PET-MAD's energies favour large dipoles more than r²SCAN's do, so it probably exaggerates differences between layers. The slab's free faces can set its gap. The melt's height is fixed by an assumed volume for each oxide, which the added thickness mostly repeats.", "note": "This is one small glass. Its step scatters from glass to glass by 0.6 to 1.2 V, depending on the layer, so only the mean of many is a prediction. A state's shares are as the DFT code divides it among the atoms, and another division would give other shares.", "zero_of_the_shifts": "The blank only adds HfO₂ to HfO₂, which should shift nothing, yet its vacuum step lies 0.21 ± 0.05 V from that of the stack with no layer, for an unknown cause. So the zero of these shifts is unsure by about that much, and those from the blank were mostly more negative than the measured ones.", "threshold_shift_of_all_cells_V": {"mean": -0.216, "standard_error": 0.064, "cells": 125, "mean_from_the_stack_with_no_layer": -0.003}, "r2SCAN": {"vacuum_step_hafnia_less_silica_eV": -2.36, "slab_gap_eV": 2.69, "highest_filled_state_shares": {"O": 0.9, "Si": 0.01, "Hf": 0.04, "Pa": 0.05, "Ta": 0.0}, "lowest_empty_state_shares": {"O": 0.1, "Si": 0.0, "Hf": 0.02, "Pa": 0.88, "Ta": 0.0}, "threshold_shift_V": 0.828, "largest_force_left_eV_per_angstrom": 0.091, "dopants": {"Pa": {"effective_coordination_number": 5.3, "oxygen_bond_angstrom": 2.187, "share_of_its_oxygens_on_Si": 0.33, "share_of_its_oxygens_on_Hf": 0.75}, "Ta": {"effective_coordination_number": 4.42, "oxygen_bond_angstrom": 1.894, "share_of_its_oxygens_on_Si": 0.11, "share_of_its_oxygens_on_Hf": 0.89}}, "Si_O_Si_bridges": 43, "oxygens_on_one_Si": 10, "O_O_bonds": 0}, "structure_from_the_learned_potentials": {"cell_angstrom": [10.5, 10.5, 28.0], "elements": "O O O O O O Si O Si Si Si O O O O O Si Si Si O O O O O O Si Si Si O O O Si O O O O Si O O O O Si O O O O Si Si O O Si Si O O Si O O O O O Si Si Si Si O O O Si O O O Si O O Hf O O Hf Hf Hf O O O Hf O O O O Hf O O O Hf O O Hf O O O O Hf O Hf O O Hf O O O O O O Hf Hf Hf O Hf Hf O O O Hf Hf O Hf O O O Hf O Hf O O O O O O O O Hf Hf O O Hf O O O Pa Ta O Ta O O Pa O O O O", "tags": "01000110010010111010110110011101111010000110111101110000110000011010101022221112112112212212212122211122122221112211111112221112121121212122221111111111111111", "positions_angstrom": [[2.609, 7.785, 8.196], [7.569, 4.456, 11.423], [5.663, 5.964, 8.412], [4.306, 8.141, 6.247], [8.296, 1.01, 6.084], [7.14, 7.144, 12.324], [8.829, 1.509, 13.389], [8.242, 5.737, 7.407], [5.286, 4.387, 8.346], [8.8, 3.364, 11.074], [10.488, 8.053, 6.361], [6.395, 3.799, 7.337], [3.087, 2.44, 11.635], [2.153, 3.563, 5.627], [5.372, 3.768, 9.818], [1.287, 9.777, 9.335], [2.561, 3.976, 11.775], [8.825, 5.439, 5.921], [1.284, 8.172, 9.051], [3.838, 4.085, 7.684], [4.827, 0.855, 10.323], [3.843, 4.957, 12.175], [0.274, 1.742, 5.917], [7.657, 2.366, 10.371], [6.687, 8.782, 14.38], [6.728, 1.001, 6.414], [0.624, 3.317, 6.161], [6.73, 7.236, 13.863], [7.738, 6.877, 9.702], [9.71, 0.469, 10.593], [6.477, 1.127, 8.042], [5.829, 0.182, 9.218], [1.54, 4.21, 13.008], [7.082, 10.072, 10.077], [5.653, 2.629, 12.103], [6.797, 8.0, 7.431], [0.817, 3.467, 9.338], [1.538, 8.068, 5.843], [9.853, 0.628, 8.112], [2.889, 5.972, 6.172], [6.051, 10.086, 5.99], [3.84, 5.939, 13.503], [1.158, 1.891, 9.522], [4.785, 4.361, 5.267], [8.056, 0.36, 12.506], [1.901, 4.275, 10.274], [4.45, 1.603, 11.718], [0.294, 0.533, 9.408], [9.567, 6.902, 5.623], [9.878, 3.83, 10.005], [8.382, 10.178, 11.07], [8.283, 7.144, 11.19], [9.976, 4.324, 5.592], [4.895, 9.647, 8.312], [7.15, 6.618, 8.224], [6.222, 2.207, 5.43], [9.507, 6.227, 11.698], [2.746, 7.082, 13.205], [7.487, 4.775, 5.158], [0.604, 3.731, 7.716], [3.409, 4.463, 6.15], [5.507, 8.925, 6.993], [6.265, 3.812, 5.716], [6.459, 3.355, 10.924], [1.288, 6.093, 16.536], [0.049, 7.833, 8.013], [9.394, 2.689, 12.406], [2.859, 7.511, 6.612], [1.222, 7.404, 10.445], [9.984, 9.557, 6.012], [7.722, 2.148, 14.383], [9.77, 0.587, 6.505], [8.743, 3.501, 20.828], [1.75, 8.752, 20.835], [6.994, 10.166, 21.313], [3.494, 1.106, 22.842], [0.089, 4.806, 19.261], [7.218, 2.439, 16.241], [4.998, 3.848, 18.67], [5.245, 2.253, 22.416], [0.276, 7.462, 18.744], [1.66, 3.748, 17.216], [3.499, 8.798, 22.793], [1.859, 2.386, 18.627], [4.98, 6.045, 17.866], [1.747, 6.03, 21.025], [6.996, 6.357, 22.837], [2.879, 7.481, 18.435], [6.995, 4.916, 21.312], [1.746, 3.503, 20.831], [2.918, 2.511, 14.995], [5.248, 3.499, 20.829], [3.495, 10.165, 21.316], [6.88, 7.387, 18.949], [8.745, 8.75, 20.831], [1.662, 5.831, 18.424], [10.497, 6.357, 22.84], [5.244, 0.779, 21.028], [6.996, 1.108, 22.838], [9.936, 8.29, 14.374], [1.659, 4.447, 15.142], [0.794, 8.797, 16.494], [8.744, 2.254, 22.413], [3.497, 3.548, 22.787], [3.556, 9.722, 19.207], [1.748, 7.502, 22.417], [1.746, 0.78, 21.027], [10.495, 1.108, 22.84], [3.497, 6.355, 22.838], [3.85, 2.295, 18.614], [5.272, 6.553, 13.92], [3.316, 4.826, 19.24], [10.496, 10.167, 21.316], [3.496, 4.916, 21.311], [8.788, 8.035, 18.857], [8.867, 6.11, 17.651], [0.728, 9.841, 14.633], [4.78, 8.108, 18.811], [7.463, 2.239, 18.515], [10.061, 0.884, 14.237], [8.919, 8.652, 11.242], [5.246, 7.502, 22.413], [1.746, 2.253, 22.415], [10.495, 8.798, 22.791], [6.872, 9.622, 16.103], [5.493, 8.638, 17.039], [8.313, 0.625, 16.698], [8.745, 0.777, 21.025], [1.61, 9.187, 18.404], [5.244, 8.751, 20.828], [10.103, 7.118, 15.979], [7.416, 10.028, 19.144], [5.246, 6.028, 21.023], [10.073, 2.185, 18.803], [6.993, 8.799, 22.788], [1.67, 0.637, 17.865], [6.996, 3.55, 22.789], [10.141, 9.94, 19.116], [10.493, 3.55, 22.786], [10.495, 4.918, 21.313], [8.746, 7.502, 22.416], [8.746, 6.029, 21.025], [8.614, 3.762, 16.661], [8.878, 3.944, 18.623], [2.719, 10.208, 15.195], [5.822, 3.794, 16.781], [0.184, 5.827, 14.468], [6.793, 6.06, 17.044], [8.722, 0.795, 18.549], [6.999, 4.694, 19.146], [3.916, 1.017, 14.859], [7.617, 6.462, 15.031], [4.334, 0.666, 13.049], [0.719, 7.171, 12.556], [3.391, 5.203, 14.879], [5.612, 0.865, 15.868], [1.238, 9.23, 12.862], [8.403, 8.469, 16.891]]}, "structure_after_r2SCAN": {"cell_angstrom": [10.5, 10.5, 28.0], "elements": "O O O O O O Si O Si Si Si O O O O O Si Si Si O O O O O O Si Si Si O O O Si O O O O Si O O O O Si O O O O Si Si O O Si Si O O Si O O O O O Si Si Si Si O O O Si O O O Si O O Hf O O Hf Hf Hf O O O Hf O O O O Hf O O O Hf O O Hf O O O O Hf O Hf O O Hf O O O O O O Hf Hf Hf O Hf Hf O O O Hf Hf O Hf O O O Hf O Hf O O O O O O O O Hf Hf O O Hf O O O Pa Ta O Ta O O Pa O O O O", "tags": "01000110010010111010110110011101111010000110111101110000110000011010101022221112112112212212212122211122122221112211111112221112121121212122221111111111111111", "positions_angstrom": [[2.609, 7.785, 8.196], [7.466, 4.379, 11.442], [5.663, 5.964, 8.412], [4.306, 8.141, 6.247], [8.296, 1.01, 6.084], [6.916, 6.989, 12.194], [8.624, 1.457, 13.357], [8.242, 5.737, 7.407], [5.286, 4.387, 8.346], [8.694, 3.303, 11.066], [10.488, 8.053, 6.361], [6.395, 3.799, 7.337], [2.986, 2.338, 11.482], [2.153, 3.563, 5.627], [5.323, 3.749, 9.812], [1.308, 9.79, 9.31], [2.407, 3.836, 11.707], [8.825, 5.439, 5.921], [1.286, 8.19, 9.016], [3.838, 4.085, 7.684], [4.827, 0.818, 10.278], [3.635, 4.816, 12.203], [0.274, 1.742, 5.917], [7.556, 2.286, 10.389], [6.323, 8.572, 14.213], [6.728, 1.001, 6.414], [0.624, 3.317, 6.161], [6.502, 7.024, 13.729], [7.728, 6.862, 9.68], [9.688, 0.339, 10.593], [6.477, 1.127, 8.042], [5.84, 0.161, 9.194], [1.323, 3.886, 12.892], [7.076, 9.988, 10.028], [5.51, 2.558, 12.097], [6.797, 8.0, 7.431], [0.722, 3.444, 9.323], [1.538, 8.068, 5.843], [9.853, 0.628, 8.112], [2.889, 5.972, 6.172], [6.051, 10.086, 5.99], [3.572, 5.842, 13.483], [1.079, 1.883, 9.557], [4.785, 4.361, 5.267], [7.968, 0.255, 12.472], [1.796, 4.268, 10.236], [4.34, 1.516, 11.65], [0.268, 0.507, 9.413], [9.567, 6.902, 5.623], [9.762, 3.756, 9.977], [8.338, 10.084, 11.05], [8.181, 7.042, 11.188], [9.976, 4.324, 5.592], [4.895, 9.647, 8.312], [7.15, 6.618, 8.224], [6.222, 2.207, 5.43], [9.429, 6.158, 11.645], [2.606, 7.047, 13.068], [7.487, 4.775, 5.158], [0.604, 3.731, 7.716], [3.409, 4.463, 6.15], [5.507, 8.925, 6.993], [6.265, 3.812, 5.716], [6.357, 3.278, 10.937], [0.424, 5.615, 16.385], [0.049, 7.833, 8.013], [9.268, 2.618, 12.407], [2.859, 7.511, 6.612], [1.164, 7.418, 10.403], [9.984, 9.557, 6.012], [7.385, 2.058, 14.202], [9.77, 0.587, 6.505], [8.127, 3.134, 20.551], [1.134, 8.385, 20.558], [6.378, 9.799, 21.036], [2.878, 0.739, 22.565], [-0.481, 4.44, 19.003], [6.707, 2.18, 16.006], [4.386, 3.526, 18.372], [4.629, 1.886, 22.139], [-0.275, 7.136, 18.614], [1.157, 3.341, 16.864], [2.883, 8.43, 22.516], [1.267, 2.051, 18.291], [4.416, 5.707, 17.62], [1.131, 5.663, 20.748], [6.38, 5.99, 22.56], [2.298, 7.146, 18.089], [6.379, 4.549, 21.035], [1.13, 3.135, 20.554], [2.677, 2.382, 14.791], [4.632, 3.132, 20.552], [2.879, 9.798, 21.04], [6.282, 7.062, 18.654], [8.129, 8.383, 20.554], [1.045, 5.543, 18.201], [9.881, 5.99, 22.563], [4.628, 0.412, 20.751], [6.38, 0.74, 22.561], [9.586, 8.252, 14.118], [1.284, 4.239, 14.892], [0.299, 8.429, 16.313], [8.129, 1.887, 22.136], [2.881, 3.181, 22.51], [2.969, 9.379, 18.93], [1.132, 7.134, 22.14], [1.13, 0.413, 20.75], [9.879, 0.741, 22.563], [2.881, 5.988, 22.561], [3.27, 1.958, 18.292], [5.093, 6.242, 13.965], [2.699, 4.482, 18.97], [9.88, 9.8, 21.039], [2.88, 4.549, 21.034], [8.245, 7.679, 18.601], [8.239, 5.816, 17.544], [0.347, 9.78, 14.688], [4.199, 7.754, 18.506], [6.903, 1.928, 18.226], [9.792, 0.915, 14.343], [8.834, 8.549, 11.307], [4.63, 7.135, 22.136], [1.13, 1.886, 22.138], [9.879, 8.431, 22.514], [6.372, 9.338, 15.961], [4.965, 8.252, 16.753], [7.843, 0.353, 16.43], [8.13, 0.41, 20.748], [1.038, 8.857, 18.184], [4.628, 8.384, 20.552], [9.535, 6.867, 15.541], [6.804, 9.72, 18.841], [4.63, 5.661, 20.746], [9.495, 1.872, 18.522], [6.377, 8.432, 22.511], [1.024, 0.295, 17.538], [6.38, 3.183, 22.512], [9.554, 9.605, 18.872], [9.877, 3.182, 22.51], [9.879, 4.55, 21.036], [8.13, 7.135, 22.139], [8.13, 5.662, 20.748], [7.987, 3.613, 16.443], [8.293, 3.636, 18.384], [2.348, 10.057, 15.146], [5.29, 3.545, 16.508], [0.073, 5.86, 14.095], [6.249, 5.734, 16.83], [8.161, 0.471, 18.289], [6.381, 4.359, 18.878], [3.55, 0.824, 14.686], [7.505, 6.298, 14.824], [4.113, 0.504, 12.909], [0.548, 7.35, 12.429], [2.96, 5.16, 14.836], [5.208, 0.617, 15.718], [1.0, 9.338, 12.907], [7.914, 8.205, 16.681]]}, "run_times": ["melt and quench of 2 cells with the learned potential PET-MAD, 64 runs (158 atoms): 1,996 to 6,061 s each on 4 vCPUs (AMD EPYC, Intel Xeon).", "r²SCAN relaxation, 128 runs (158 atoms): 222 to 3,724 s each on 16 vCPUs (AMD EPYC, Intel Xeon).", "HSE06 single point, 4 runs (158 atoms): 370 to 707 s each on 16 vCPUs (AMD EPYC, Intel Xeon)."]}